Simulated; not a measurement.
{"formula": "TiCoSn", "space_group": "F-43m", "property": "the formation energy and the cohesive energy", "method": {"name": "the RPA on formation and cohesion, starting from the crystal as relaxed in r²SCAN", "program": "VASP 6.6.1", "as_run": ["VASP calculated the energy by the RPA, with exact exchange, on r²SCAN's orbitals, for the structure that r²SCAN relaxed, and moved no atom."], "by_quantity": ["formation energy: RPA; from hcp Ti, ferromagnetic hcp Co and white Sn", "cohesive energy: RPA"], "in_general": "Exact exchange plus correlation in the random-phase approximation (RPA), on r²SCAN's orbitals, for the relaxed crystal, its elements and most free atoms, without vibrations. It takes metals and magnets. In our tests it missed 41 measured formation enthalpies by 0.05 eV per atom on average, and r²SCAN by 0.07. Twelve light insulators' cohesive energies were 0.1 to 0.4 eV per atom below the measurements in Goldzak et al. (2022). VASP gives the exchange and correlation energies. In a second check, our DFT code repeats them for the crystal and most elements, but no free atom. Our own scripts combine and extrapolate runs with several cutoffs, k-meshes, boxes and frozen cores.", "caveats": ["In our two tests on magnetic alloys the RPA was no surer than r²SCAN: both came within 0.02 eV per atom of CoPt's measured formation enthalpy, and bound FePt about 0.1 too strongly.", "The error is judged from the changes with the k-mesh and from tests against a second program. The cohesive energy's error also has an allowance for the free atoms, which is largest, and partly a guess, for an open d shell. Both errors leave out the RPA's own error.", "The RPA's orbitals, r²SCAN's and not PBEsol's, were chosen here partly because they matched measured energies and volumes slightly better, in tests that may have included this crystal."]}, "notes": ["VASP calculated the energy by the RPA, with exact exchange, on r²SCAN's orbitals, for the structure that r²SCAN relaxed, and moved no atom.", "In our two tests on magnetic alloys the RPA was no surer than r²SCAN: both came within 0.02 eV per atom of CoPt's measured formation enthalpy, and bound FePt about 0.1 too strongly.", "The energy of TiCoSn is raised by an estimated 0.02 eV per atom, in step with its pure elements' when their magnetism is taken from PBEsol's orbitals, which give truer moments.", "Each code has its own such shift, which cancels in a formation energy as far as the atoms keep their elements' moments.", "The error is judged from the changes with the k-mesh and from tests against a second program. The cohesive energy's error also has an allowance for the free atoms, which is largest, and partly a guess, for an open d shell. Both errors leave out the RPA's own error. The calculations went as far as 64 k-points for TiCoSn."], "values": {"formation_energy_by_the_RPA_in_eV_per_atom": "-0.32 (from hcp Ti, ferromagnetic hcp Co and white Sn)", "cohesive_energy_by_the_RPA_in_eV_per_atom": 4.35}, "structure": {"cell": {"a": 5.934}, "sites": [["Ti", "4a", 0, 0, 0], ["Co", "4c", 0.25, 0.25, 0.25], ["Sn", "4b", 0.5, 0.5, 0.5]], "relaxed_in": "r²SCAN", "starting_structure": "a calculated one from the Materials Project"}, "notes_on_the_results": {"notes": ["Formation energy by the RPA: −0.32 ± 0.04 eV per atom, from hcp Ti (space group P6_3/mmc), ferromagnetic hcp Co (space group P6_3/mmc) and white Sn (space group I4_1/amd), whose energies were found beforehand. r²SCAN makes the moments of metallic Co too large, so the magnetic part of its energy is the RPA's on PBEsol's orbitals, which in VASP raises the metal's energy by 0.09 eV for each Co atom. Solid Ti, Co and Sn are as r²SCAN+rVV10 relaxed them.", "r²SCAN itself gives a formation energy of −0.284 eV per atom, from ω-Ti (space group P6/mmm, lower in r²SCAN than its usual form), ferromagnetic fcc Co (space group Fm-3m, lower in r²SCAN than its usual form) and grey Sn (space group Fd-3m).", "Cohesive energy by the RPA: 4.35 ± 0.29 eV per atom, from free atoms, without zero-point motion. For comparison, it gives 4.6 ± 0.6 for hcp Ti, 4.2 ± 0.6 for ferromagnetic hcp Co and 3.28 for white Sn, in eV per atom.", "r²SCAN itself gives a cohesive energy of 4.51 eV per atom. All of these leave out spin–orbit coupling, which lowers a free atom of Sn, whose shell is open. That alone would make a measured cohesive energy lower, by up to about 0.15 eV per atom.", "TiCoSn was run with spin, in the magnetic order that it was relaxed in, and r²SCAN's orbitals give it up to 1.1 μB on an atom."], "on_the_method": {"uncertainty_of_the_calculation": {"formation energy": "0.04 eV per atom", "cohesive energy": "0.29 eV per atom"}}}, "run_times": {"this_calculation": ["Choice of k-meshes: 1 s on 4 vCPUs (AMD EPYC).", "VASP, r²SCAN ground state, 2 runs (6 atoms, spin-polarised): 55 s (12 k-points) and 38 min (3,888 k-points) on 16 vCPUs (AMD EPYC).", "VASP, RPA@r²SCAN total energy with its ground state (6 atoms, 12 k-points, 460 eV cutoff, all bands, 307 eV response cutoff, spin-polarised): 58 min on 32 vCPUs (AMD EPYC).", "VASP, EXX@r²SCAN energy with its ground state, 2 runs (6 atoms, 18 k-points, spin-polarised): 1.7 to 2.0 min each on 16 vCPUs (Intel Xeon).", "VASP, RPA@r²SCAN total energy at reduced cutoffs with its ground state (6 atoms, 12 k-points, 380 eV cutoff, bands to 208 eV, 142 eV response cutoff, spin-polarised): 6.1 min on 16 vCPUs (AMD EPYC).", "VASP, RPA@r²SCAN total energy at reduced cutoffs with its ground state, 2 runs (6 atoms, 380 eV cutoff, bands to 208 eV, 142 eV response cutoff, spin-polarised): 18 min (32 k-points) and 35 min (4×4×4 k-mesh) on 32 vCPUs.", "Together these used 72 vCPU-hours."]}}